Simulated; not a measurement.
{"formula": "ScRhIr6", "space_group": "Fm-3m", "property": "electric field gradients and quadrupole couplings", "method": {"name": "r²SCAN", "program": "dft", "known_error": "These runs use's own PAW data, which differ from the ground state's."}, "notes": ["The gradients are for atoms at rest. Vzz is the tensor's principal value of largest size. A coupling is the size of eQVzz/h, for the isotope's tabulated quadrupole moment Q (Stone, IAEA, INDC(NDS)-0833, 2021).", "Spin–orbit coupling is left out, which can move the gradients at and beside Ir. In our tests it moved some heavy elements' by next to nothing, and Bi's in Bi₂Se₃ by over half."], "caution": "Some of these results are doubtful; see the notes after them.", "structure": {"cell": {"a": 7.741}, "sites": [["Sc", "4a", 0, 0, 0], ["Rh", "4b", 0.5, 0.5, 0.5], ["Ir", "24d", 0, 0.25, 0.25]], "relaxed_in": "r²SCAN", "starting_structure": "a calculated one from the Open Quantum Materials Database"}, "values": {"sites": {"Sc": {"Vzz_1e21_V_per_m2": 0.0}, "Rh": {"Vzz_1e21_V_per_m2": 0.0}, "Ir": {"Vzz_1e21_V_per_m2": 6.26, "asymmetry": 0.95, "Vzz_axis": "along ⟨110⟩ (towards a neighbouring Rh)", "isotope": "191Ir", "quadrupole_coupling_size_MHz": 124, "highest_NQR_line_MHz": 70.4}}}, "ground_state": {"method": "r²SCAN", "program": "dft", "energy_above_hull_meV_per_atom": 17, "magnetic_order": "none"}, "notes_on_the_results": {"notes": ["By Löwdin's projections in the DFT code, Ir's d orbitals hold 7.92 electrons, and dxy + dx²−y² − (dxz + dyz)/2 − dz² is +0.14, with z along the axis of Vzz. These counts move charge from anions to cations, so they compare only between sites with like neighbours, and to about 0.03 electron. A positive imbalance makes Vzz more positive, but uneven p orbitals, which aren't counted, often outweigh it.", "The gradient at Ir is less sure than the known error says.", "Where the asymmetry is near 1, Vzz's sign and axis say little."]}, "run_times": {"this_property": ["r²SCAN single point with electric field gradients (8 atoms, 15×15×15 k-mesh): 51 s on 4 vCPUs (Intel Xeon).", "r²SCAN single point with electric field gradients on a coarser k-mesh as a check (8 atoms, 12×12×12 k-mesh): 53 s on 4 vCPUs (Intel Xeon).", "r²SCAN single point (8 atoms, 9×9×9 k-mesh): 9 s on 4 vCPUs (AMD EPYC).", "Together these used 7.5 vCPU-minutes."]}}